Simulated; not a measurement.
{"title": "Infrared bands before and after a step. First ligand exchange, on β-Si₃N₄(0001) with 6.0 NH₂ and 6.0 NH per nm²: SiMe₂(NMe₂)₂ binds at N–H and loses NMe₂ as HNMe₂", "sort": "first ligand exchange", "process": "Steps of this sort occur in an inhibitor's adsorption for area-selective deposition. These molecules and this surface are one of many combinations that were calculated for comparison, and need not be a working process.", "equation": "N–H* + SiMe₂(NMe₂)₂ → N–SiMe₂(NMe₂)* + HNMe₂", "notation": "A star marks what is bound to the surface. Me is methyl and NMe₂ is dimethylamido.", "surface": "β-Si₃N₄(0001) with 6.0 NH₂ and 6.0 NH per nm²", "molecules": ["SiMe₂(NMe₂)₂, bis(dimethylamino)dimethylsilane", "HNMe₂, dimethylamine"], "series": [{"series": "on several surfaces: SiMe₂(NMe₂)₂ binds at X–H and loses NMe₂ as HNMe₂", "what_changes": "the surface", "here": "β-Si₃N₄(0001) with 6.0 NH₂ and 6.0 NH per nm²"}, {"series": "on β-Si₃N₄(0001) with 6.0 NH₂ and 6.0 NH per nm²: SiMe₂L₂ binds at N–H and loses L as HL", "what_changes": "the ligand L", "here": "NMe₂"}, {"series": "on β-Si₃N₄(0001) with 6.0 NH₂ and 6.0 NH per nm²: a precursor of Si binds at N–H and loses NMe₂ as HNMe₂", "what_changes": "the rest of the precursor", "here": "SiMe₂(NMe₂)₂"}, {"series": "on β-Si₃N₄(0001) with 6.0 NH₂ and 6.0 NH per nm²: SiMe₂(NMe₂)₂ binds at N–H and loses L as HL", "what_changes": "which ligand L reacts", "here": "NMe₂"}], "method": {"structures": "The slab was cut from the bulk crystal, with five atomic planes. Its lowest layers are held at the bulk's places, and their cut bonds are capped with H. Its top was annealed with the learned potential PET-MAD-S 1.6, and r²SCAN+rVV10 then chose among several forms. The cell has r²SCAN+rVV10's own lattice constants. The crystal's own narrow channels run straight through the slab, to its held back. A learned potential (or in a few steps a rule) proposed the step's product, and r²SCAN+rVV10 in our DFT code relaxed it and the surface before the step. Lower forms may exist. The periodic cell is 13.16 by 13.16 Å at 120°, with about 10 Å of vacuum along z. For this record each method relaxed all but the 60 held atoms again, in that same cell, by our quasi-Newton optimiser on VASP's forces, to 0.015 eV/Å unless a doubt says otherwise.", "dft": "Plane-wave PAW DFT in VASP 6.6.1, with a cutoff of 520 eV, the Γ point alone, Gaussian smearing of 0.01 eV, a dipole correction, and no spin unless a note says so. A value is r²SCAN+rVV10's unless it names another method.", "vibrations": "Each method's force constants are from central differences of its forces, at ±0.03 Å, or ±0.015 Å for an H on C, N, O, F or another H. Only the atoms whose positions are listed move: the added and the reacting groups, some other groups whose bond to H the step stretches, shortens or turns, and some of the atoms that hold them. The others are held in place, and atoms that a translation of the slab relates share their constants.", "bands": "A band gathers nearby modes with one assignment, and gives their summed intensity and their mean wavenumber, weighted by the intensities of r²SCAN+rVV10's modes. Another method's modes, and those with every moving H replaced by D, are matched by overlap, and left out where that is poor. Modes under 300 cm⁻¹ aren't given, nor the slab's own, nor most that are dark because like groups move out of phase. A band's coupling is the kinetic energy that the held neighbours would have as free masses, as a share of its own. It's stated from 4%, where the band is less sure, and the band is left out from 8%, or from 30% for a ligand's own motion. Some that are given still lie among the slab's own phonons, and would mix with them.", "assignments": "Our code makes the assignments, by each bond's share of the potential energy and the bends' kinetic energies. Shares are rough for bends, and for bonds in a ring or a bridge, so a name with a share under half is unsure too. “On” lists a group's bonded neighbours, and a dash says nothing of a bond's order. Symmetric and antisymmetric compare a bridge's bonds to like atoms, and otherwise the like bonds of the atom that is named first. A skeletal bend changes the directions of the named atom's bonds to heavy atoms. Its share is scaled down above 1100 cm⁻¹, where such motion is mostly recoil. A group is called hydrogen-bonded if its H points towards a C, N, O or F within 2.2 Å, and weakly so within 2.6 Å. Those limits are 2.3 and 2.9 Å for a heavier chalcogen or halogen, and 1.8 and 2.05 Å for a hydride. A force constant is the Cartesian one between the bond's two atoms, along the bond, and not a valence one.", "intensities": "An intensity is the usual double-harmonic one, per mole of cells, for only the named directions of the field. The normal one is from the slope of the whole cell's dipole, so it includes the slab's screening, and is that for a field in the vacuum. That slope is found from the forces in fields of ±0.1 V/Å in PBEsol, and otherwise from the displacements. The in-plane one sums both directions, from PBEsol's Born charges by perturbation theory, with no dipole correction. These are rough on so few k-points, and what their sum misses zero by is taken off the slab's own heavy atoms. ", "anharmonicity": "“With anharmonicity” is an estimate for stretches of H, which takes each bond as a Morse oscillator whose exponent is from DFT's forces at ±0.06 Å, with one exponent for all of a carbon's H. It's rough for hydrogen-bonded groups."}, "known_errors": ["Against 27 measured bands of groups on oxides and nitrides, mostly as powders or films, r²SCAN+rVV10's wavenumbers (with anharmonicity for stretches of H, and otherwise harmonic) are a median 1.5% off, or 27 cm⁻¹, with 11 too high. 25 are within 6%, and the worst is 9% off. Of 24 differences of 20 cm⁻¹ or more between like bands, 19 have the right sign, and their median error is 60%. 2 more measured bands couldn't be matched with a calculated one. 1 hadn't finished, and couldn't turn the verdict. That missed our marks, which were a median of 2.5%, nine in ten within 6%, four signs in five, and differences to 50%.", "Intensities weren't checked on surfaces. In 21 measured bands of 8 small gases, r²SCAN+rVV10's are a median 18% off, and lie between 0.7 and 1.6 times the measured ones, which are themselves unsure by 10 to 20%.", "The former's intensities of over 10 km/mol changed by a median of under 1% (at most 87%).", "The former's intensities of over 10 km/mol changed by a median 3% (at most 25%).", "Wavenumbers are unscaled, and are for this one structure at rest, with its periodic images moving in phase. Overtones, Fermi resonances, line widths, temperature, other conformers and sites, and coupling to groups that are held are all left out."], "before_the_step": {"moving_atoms": "Si₂N₃H₅", "modes_given": "13 of 30", "bands": [{"assignment": "antisymmetric N–H stretch of weakly hydrogen-bonded NH₂ on Si", "at": "N134 N152", "modes": 2, "harmonic_per_cm": {"r²SCAN+rVV10": 3600, "rev-vdW-DF2": 3491, "PBEsol": 3509}, "with_anharmonicity_per_cm": 3441, "harmonic_with_D_per_cm": 2654, "bond_Å": {"r²SCAN+rVV10": 1.011, "rev-vdW-DF2": 1.021, "PBEsol": 1.023}, "force_constant_eV_per_Å2": 41.8, "hydrogen_bond": "2.24 Å from H to N"}, {"assignment": "symmetric N–H stretch of weakly hydrogen-bonded NH₂ on Si", "at": "N134 N152", "modes": 2, "harmonic_per_cm": {"r²SCAN+rVV10": 3498, "rev-vdW-DF2": 3391, "PBEsol": 3366}, "with_anharmonicity_per_cm": 3339, "harmonic_with_D_per_cm": 2529, "normal_intensity_km_per_mol": {"r²SCAN+rVV10": 0.0, "rev-vdW-DF2": 0.0, "PBEsol": 3.9}, "bond_Å": {"r²SCAN+rVV10": 1.011, "rev-vdW-DF2": 1.021, "PBEsol": 1.023}, "force_constant_eV_per_Å2": 41.8, "hydrogen_bond": "2.24 Å from H to N"}, {"assignment": "N–H stretch of weakly hydrogen-bonded NH on two Si", "at": "N104", "modes": 1, "harmonic_per_cm": {"r²SCAN+rVV10": 3395, "rev-vdW-DF2": 3261, "PBEsol": 3162}, "with_anharmonicity_per_cm": 3222, "harmonic_with_D_per_cm": 2480, "bond_Å": {"r²SCAN+rVV10": 1.021, "rev-vdW-DF2": 1.032, "PBEsol": 1.04}, "force_constant_eV_per_Å2": 38.1, "hydrogen_bond": "2.24 Å from H to N"}, {"assignment": "scissor of NH₂ on Si", "at": "N134 N152", "modes": 2, "harmonic_per_cm": {"r²SCAN+rVV10": 1529, "rev-vdW-DF2": 1480, "PBEsol": 1442}, "range_per_cm": [1526, 1530], "harmonic_with_D_per_cm": 1147}, {"assignment": "bend of NH on two Si", "at": "N104", "modes": 1, "harmonic_per_cm": {"r²SCAN+rVV10": 1213, "rev-vdW-DF2": 1188, "PBEsol": 1186}, "harmonic_with_D_per_cm": 1017}, {"assignment": "rock of NH₂ on Si", "at": "N134 N152", "share_percent": 80, "coupling_percent": 4, "modes": 2, "harmonic_per_cm": {"r²SCAN+rVV10": 879, "rev-vdW-DF2": 869, "PBEsol": 882}, "range_per_cm": [875, 896], "by_field_per_cm": {"normal": 894, "in_plane": 879}, "harmonic_with_D_per_cm": 705}, {"assignment": "Si–N stretch of NH₂ on Si", "at": "N134 N152", "modes": 2, "harmonic_per_cm": {"r²SCAN+rVV10": 837, "rev-vdW-DF2": 811, "PBEsol": 826}, "range_per_cm": [834, 842], "by_field_per_cm": {"normal": 842, "in_plane": 835}, "harmonic_with_D_per_cm": 795, "bond_Å": {"r²SCAN+rVV10": 1.728, "rev-vdW-DF2": 1.741, "PBEsol": 1.732}, "force_constant_eV_per_Å2": 20.2}, {"assignment": "bend of NH on two Si", "at": "N104", "share_percent": 78, "coupling_percent": 4, "modes": 1, "harmonic_per_cm": {"r²SCAN+rVV10": 772, "rev-vdW-DF2": 781, "PBEsol": 838}, "normal_intensity_km_per_mol": {"r²SCAN+rVV10": 0.1, "rev-vdW-DF2": 0.0, "PBEsol": 13}}], "strongest_left_out_for_their_coupling": ["wag of NH₂ on Si", "torsion of NH₂ on Si", "antisymmetric Si–N stretch of NH on two Si", "symmetric Si–N stretch of NH on two Si", "skeletal bend at NH on two Si"], "positions_Å": "Si86 1.54 9.81 11.77; Si92 1.14 12.76 11.77; N104 2.17 6.52 11.69; H128 2.93 6.48 12.37; N134 2.10 8.97 13.17; H137 2.03 9.51 14.03; H140 1.79 8.02 13.31; N152 0.14 12.69 13.17; H155 0.64 12.48 14.03; H158 -0.53 13.43 13.31"}, "after_the_step": {"moving_atoms": "Si₃C₄H₁₆N₄", "modes_given": "48 of 81", "bands": [{"assignment": "antisymmetric N–H stretch of weakly hydrogen-bonded NH₂ on Si", "at": "N152", "modes": 1, "harmonic_per_cm": {"r²SCAN+rVV10": 3613, "rev-vdW-DF2": 3509, "PBEsol": 3515}, "with_anharmonicity_per_cm": 3453, "harmonic_with_D_per_cm": 2663, "bond_Å": {"r²SCAN+rVV10": 1.009, "rev-vdW-DF2": 1.018, "PBEsol": 1.02}, "force_constant_eV_per_Å2": 42.6, "hydrogen_bond": "2.38 Å from H to N"}, {"assignment": "symmetric N–H stretch of weakly hydrogen-bonded NH₂ on Si", "at": "N152", "modes": 1, "harmonic_per_cm": {"r²SCAN+rVV10": 3463, "rev-vdW-DF2": 3353, "PBEsol": 3354}, "with_anharmonicity_per_cm": 3297, "harmonic_with_D_per_cm": 2507, "bond_Å": {"r²SCAN+rVV10": 1.013, "rev-vdW-DF2": 1.023, "PBEsol": 1.025}, "force_constant_eV_per_Å2": 41.1, "hydrogen_bond": "2.29 Å from H to N"}, {"assignment": "N–H stretch of hydrogen-bonded NH on two Si", "at": "N104 N134", "modes": 2, "harmonic_per_cm": {"r²SCAN+rVV10": 3326, "rev-vdW-DF2": 3204, "PBEsol": 3123}, "range_per_cm": [3320, 3347], "by_field_per_cm": {"normal": 3332, "in_plane": 3326}, "with_anharmonicity_per_cm": 3141, "harmonic_with_D_per_cm": 2430, "bond_Å": {"r²SCAN+rVV10": 1.024, "rev-vdW-DF2": 1.035, "PBEsol": 1.042}, "force_constant_eV_per_Å2": 36.8, "hydrogen_bond": "2.07 Å from H to N"}, {"assignment": "antisymmetric C–H stretch of CH₃ on N", "at": "C178 C180", "modes": 2, "harmonic_per_cm": {"r²SCAN+rVV10": 3098, "rev-vdW-DF2": 3019, "PBEsol": 3022}, "range_per_cm": [3096, 3102], "with_anharmonicity_per_cm": 2966, "harmonic_with_D_per_cm": 2290, "normal_intensity_km_per_mol": {"r²SCAN+rVV10": 5.5, "rev-vdW-DF2": 4.6, "PBEsol": 2.5}, "in_plane_intensity_km_per_mol": {"PBEsol": 22}, "bond_Å": {"r²SCAN+rVV10": 1.092, "rev-vdW-DF2": 1.1, "PBEsol": 1.103}, "force_constant_eV_per_Å2": 29.9}, {"assignment": "antisymmetric C–H stretch of CH₃ on Si", "at": "C161 C165", "modes": 4, "harmonic_per_cm": {"r²SCAN+rVV10": 3084, "rev-vdW-DF2": 3003, "PBEsol": 3029}, "range_per_cm": [3075, 3091], "with_anharmonicity_per_cm": 2956, "harmonic_with_D_per_cm": 2281, "normal_intensity_km_per_mol": {"r²SCAN+rVV10": 19, "rev-vdW-DF2": 17, "PBEsol": 11}, "in_plane_intensity_km_per_mol": {"PBEsol": 27}, "bond_Å": {"r²SCAN+rVV10": 1.095, "rev-vdW-DF2": 1.103, "PBEsol": 1.104}, "force_constant_eV_per_Å2": 29.8}, {"assignment": "symmetric C–H stretch of CH₃ on Si", "at": "C161 C165", "modes": 2, "harmonic_per_cm": {"r²SCAN+rVV10": 2999, "rev-vdW-DF2": 2925, "PBEsol": 2940}, "range_per_cm": [2997, 3001], "with_anharmonicity_per_cm": 2871, "harmonic_with_D_per_cm": 2155, "normal_intensity_km_per_mol": {"r²SCAN+rVV10": 5.0, "rev-vdW-DF2": 5.3, "PBEsol": 4.9}, "in_plane_intensity_km_per_mol": {"PBEsol": 6.8}, "bond_Å": {"r²SCAN+rVV10": 1.095, "rev-vdW-DF2": 1.104, "PBEsol": 1.104}, "force_constant_eV_per_Å2": 29.8}, {"assignment": "C–H stretch of CH₃ on N", "at": "C178 C180", "modes": 2, "harmonic_per_cm": {"r²SCAN+rVV10": 2985, "rev-vdW-DF2": 2903, "PBEsol": 2914}, "range_per_cm": [2979, 2998], "with_anharmonicity_per_cm": 2854, "harmonic_with_D_per_cm": 2204, "normal_intensity_km_per_mol": {"r²SCAN+rVV10": 6.6, "rev-vdW-DF2": 3.6, "PBEsol": 6.1}, "in_plane_intensity_km_per_mol": {"PBEsol": 110}, "bond_Å": {"r²SCAN+rVV10": 1.099, "rev-vdW-DF2": 1.108, "PBEsol": 1.11}, "force_constant_eV_per_Å2": 27.8}, {"assignment": "C–H stretch of CH₃ on N", "at": "C178 C180", "modes": 2, "harmonic_per_cm": {"r²SCAN+rVV10": 2925, "rev-vdW-DF2": 2842, "PBEsol": 2855}, "range_per_cm": [2919, 2929], "with_anharmonicity_per_cm": 2791, "harmonic_with_D_per_cm": 2109, "normal_intensity_km_per_mol": {"r²SCAN+rVV10": 120, "rev-vdW-DF2": 120, "PBEsol": 110}, "in_plane_intensity_km_per_mol": {"PBEsol": 71}, "bond_Å": {"r²SCAN+rVV10": 1.103, "rev-vdW-DF2": 1.112, "PBEsol": 1.114}, "force_constant_eV_per_Å2": 26.8}, {"assignment": "scissor of NH₂ on Si", "at": "N152", "share_percent": 68, "mixed_with": "antisymmetric deformation of CH₃ on N (20%)", "modes": 1, "harmonic_per_cm": {"r²SCAN+rVV10": 1534, "rev-vdW-DF2": 1488, "PBEsol": 1458}, "harmonic_with_D_per_cm": 1151}, {"assignment": "antisymmetric deformation of CH₃ on N", "at": "C178 C180", "share_percent": 78, "modes": 4, "harmonic_per_cm": {"r²SCAN+rVV10": 1487, "rev-vdW-DF2": 1442, "PBEsol": 1416}, "range_per_cm": [1462, 1507], "by_field_per_cm": {"normal": 1503, "in_plane": 1478}, "harmonic_with_D_per_cm": 1069, "normal_intensity_km_per_mol": {"r²SCAN+rVV10": 19, "rev-vdW-DF2": 18, "PBEsol": 27}, "in_plane_intensity_km_per_mol": {"PBEsol": 38}}, {"assignment": "antisymmetric deformation of CH₃ on Si", "at": "C161 C165", "modes": 4, "harmonic_per_cm": {"r²SCAN+rVV10": 1453, "rev-vdW-DF2": 1412, "PBEsol": 1386}, "range_per_cm": [1439, 1464], "harmonic_with_D_per_cm": 1045, "normal_intensity_km_per_mol": {"r²SCAN+rVV10": 4.2, "rev-vdW-DF2": 2.5, "PBEsol": 4.1}, "in_plane_intensity_km_per_mol": {"PBEsol": 8.2}}, {"assignment": "umbrella of CH₃ on N", "at": "C178 C180", "share_percent": 78, "mixed_with": "antisymmetric deformation of CH₃ on Si (16%)", "modes": 2, "harmonic_per_cm": {"r²SCAN+rVV10": 1448, "rev-vdW-DF2": 1409, "PBEsol": 1383}, "range_per_cm": [1429, 1453], "harmonic_with_D_per_cm": 1101, "normal_intensity_km_per_mol": {"r²SCAN+rVV10": 0.8, "rev-vdW-DF2": 0.8, "PBEsol": 2.3}, "in_plane_intensity_km_per_mol": {"PBEsol": 3.4}}, {"assignment": "rock of CH₃ on N", "at": "C178 C180", "share_percent": 57, "mixed_with": "antisymmetric deformation of CH₃ on N (17%)", "modes": 1, "harmonic_per_cm": {"r²SCAN+rVV10": 1293, "rev-vdW-DF2": 1253, "PBEsol": 1248}, "normal_intensity_km_per_mol": {"r²SCAN+rVV10": 11, "rev-vdW-DF2": 9.8, "PBEsol": 13}, "in_plane_intensity_km_per_mol": {"PBEsol": 50}}, {"assignment": "umbrella of CH₃ on Si", "at": "C161 C165", "modes": 2, "harmonic_per_cm": {"r²SCAN+rVV10": 1262, "rev-vdW-DF2": 1233, "PBEsol": 1205}, "range_per_cm": [1258, 1267], "harmonic_with_D_per_cm": 1001, "normal_intensity_km_per_mol": {"r²SCAN+rVV10": 3.3, "rev-vdW-DF2": 3.6, "PBEsol": 11}, "in_plane_intensity_km_per_mol": {"PBEsol": 100}}, {"assignment": "bend of NH on two Si", "at": "N134", "modes": 1, "harmonic_per_cm": {"r²SCAN+rVV10": 1258, "rev-vdW-DF2": 1229, "PBEsol": 1221}}, {"assignment": "bend of NH on two Si", "at": "N104", "modes": 1, "harmonic_per_cm": {"r²SCAN+rVV10": 1214, "rev-vdW-DF2": 1189, "PBEsol": 1184}, "normal_intensity_km_per_mol": {"r²SCAN+rVV10": 0.1, "rev-vdW-DF2": 0.0, "PBEsol": 0.2}}, {"assignment": "antisymmetric N–C stretch of CH₃ on N", "at": "C178 C180", "share_percent": 78, "modes": 1, "harmonic_per_cm": {"r²SCAN+rVV10": 1187, "rev-vdW-DF2": 1161, "PBEsol": 1190}, "harmonic_with_D_per_cm": 1179, "bond_Å": {"r²SCAN+rVV10": 1.452, "rev-vdW-DF2": 1.457, "PBEsol": 1.448}, "force_constant_eV_per_Å2": 20.7}, {"assignment": "rock of CH₃ on N", "at": "C178 C180", "modes": 1, "harmonic_per_cm": {"r²SCAN+rVV10": 1165, "rev-vdW-DF2": 1130, "PBEsol": 1117}, "harmonic_with_D_per_cm": 932, "normal_intensity_km_per_mol": {"r²SCAN+rVV10": 1.6, "rev-vdW-DF2": 1.4, "PBEsol": 0.9}, "in_plane_intensity_km_per_mol": {"PBEsol": 1.8}}, {"assignment": "rock of CH₃ on N", "at": "C178 C180", "modes": 1, "harmonic_per_cm": {"r²SCAN+rVV10": 1121, "rev-vdW-DF2": 1087, "PBEsol": 1074}, "harmonic_with_D_per_cm": 856, "normal_intensity_km_per_mol": {"r²SCAN+rVV10": 0.1, "rev-vdW-DF2": 0.0, "PBEsol": 0.0}, "in_plane_intensity_km_per_mol": {"PBEsol": 0.2}}, {"assignment": "rock of CH₃ on N", "at": "C178 C180", "share_percent": 78, "mixed_with": "antisymmetric N–C stretch of CH₃ on N (18%)", "modes": 1, "harmonic_per_cm": {"r²SCAN+rVV10": 1078, "rev-vdW-DF2": 1047, "PBEsol": 1038}, "harmonic_with_D_per_cm": 835, "normal_intensity_km_per_mol": {"r²SCAN+rVV10": 0.3, "rev-vdW-DF2": 0.2, "PBEsol": 0.1}, "in_plane_intensity_km_per_mol": {"PBEsol": 0.9}}, {"assignment": "symmetric N–C stretch of CH₃ on N", "at": "C178 C180", "share_percent": 61, "mixed_with": "rock of CH₃ on N (21%)", "modes": 1, "harmonic_per_cm": {"r²SCAN+rVV10": 991, "rev-vdW-DF2": 963, "PBEsol": 978}, "bond_Å": {"r²SCAN+rVV10": 1.452, "rev-vdW-DF2": 1.457, "PBEsol": 1.448}, "force_constant_eV_per_Å2": 20.6}, {"assignment": "antisymmetric Si–N stretch of NH on two Si", "at": "N134", "modes": 1, "harmonic_per_cm": {"r²SCAN+rVV10": 986, "rev-vdW-DF2": 954, "PBEsol": 960}, "bond_Å": {"r²SCAN+rVV10": 1.718, "rev-vdW-DF2": 1.731, "PBEsol": 1.727}, "force_constant_eV_per_Å2": 19.8}, {"assignment": "rock of NH₂ on Si", "at": "N152", "modes": 1, "harmonic_per_cm": {"r²SCAN+rVV10": 904, "rev-vdW-DF2": 887, "PBEsol": 878}, "harmonic_with_D_per_cm": 724}, {"assignment": "bend of NH on two Si", "at": "N104 N134", "share_percent": 55, "mixed_with": "Si–N stretch of NH₂ on Si (21%)", "modes": 1, "harmonic_per_cm": {"r²SCAN+rVV10": 861, "rev-vdW-DF2": 871, "PBEsol": 906}}, {"assignment": "Si–N stretch of NH₂ on Si", "at": "N152", "share_percent": 41, "mixed_with": "bend of NH on two Si (17%); motion of the slab's own bonds (15%)", "modes": 1, "harmonic_per_cm": {"r²SCAN+rVV10": 858, "rev-vdW-DF2": 837}, "bond_Å": {"r²SCAN+rVV10": 1.717, "rev-vdW-DF2": 1.729, "PBEsol": 1.722}, "force_constant_eV_per_Å2": 21.4}, {"assignment": "rock of CH₃ on Si", "at": "C161 C165", "share_percent": 58, "modes": 2, "harmonic_per_cm": {"r²SCAN+rVV10": 846, "rev-vdW-DF2": 827, "PBEsol": 816}, "range_per_cm": [842, 856], "harmonic_with_D_per_cm": 738, "normal_intensity_km_per_mol": {"r²SCAN+rVV10": 1.3, "rev-vdW-DF2": 6.3, "PBEsol": 10}}, {"assignment": "antisymmetric Si–C stretch of CH₃ on Si", "at": "C161 C165", "share_percent": 40, "mixed_with": "rock of CH₃ on Si (33%); skeletal bend at Si on two C and two N (21%)", "modes": 1, "harmonic_per_cm": {"r²SCAN+rVV10": 782, "rev-vdW-DF2": 765, "PBEsol": 761}, "harmonic_with_D_per_cm": 695, "bond_Å": {"r²SCAN+rVV10": 1.87, "rev-vdW-DF2": 1.882, "PBEsol": 1.876}, "force_constant_eV_per_Å2": 14.4}, {"assignment": "rock of CH₃ on Si", "at": "C161 C165", "modes": 1, "harmonic_per_cm": {"r²SCAN+rVV10": 750, "rev-vdW-DF2": 735, "PBEsol": 718}, "harmonic_with_D_per_cm": 577, "normal_intensity_km_per_mol": {"r²SCAN+rVV10": 0.0, "rev-vdW-DF2": 0.0, "PBEsol": 0.1}, "in_plane_intensity_km_per_mol": {"PBEsol": 1.3}}, {"assignment": "symmetric Si–N stretch of NH on two Si", "at": "N134", "share_percent": 31, "mixed_with": "symmetric Si–C stretch of CH₃ on Si (27%); rock of CH₃ on Si (15%)", "coupling_percent": 5, "modes": 1, "harmonic_per_cm": {"r²SCAN+rVV10": 703, "rev-vdW-DF2": 687, "PBEsol": 686}, "normal_intensity_km_per_mol": {"r²SCAN+rVV10": 2.0, "rev-vdW-DF2": 2.2, "PBEsol": 1.1}, "bond_Å": {"r²SCAN+rVV10": 1.718, "rev-vdW-DF2": 1.731, "PBEsol": 1.727}, "force_constant_eV_per_Å2": 19.7}, {"assignment": "symmetric Si–C stretch of CH₃ on Si", "at": "C161 C165", "share_percent": 30, "mixed_with": "Si–N stretch of N on two C and Si (22%)", "modes": 1, "harmonic_per_cm": {"r²SCAN+rVV10": 690, "rev-vdW-DF2": 671, "PBEsol": 671}, "harmonic_with_D_per_cm": 594, "normal_intensity_km_per_mol": {"r²SCAN+rVV10": 1.9, "rev-vdW-DF2": 1.2, "PBEsol": 1.9}, "bond_Å": {"r²SCAN+rVV10": 1.87, "rev-vdW-DF2": 1.882, "PBEsol": 1.876}, "force_constant_eV_per_Å2": 14.4}, {"assignment": "antisymmetric Si–C stretch of CH₃ on Si", "at": "C161 C165", "share_percent": 48, "mixed_with": "rock of CH₃ on Si (45%)", "modes": 1, "harmonic_per_cm": {"r²SCAN+rVV10": 676, "rev-vdW-DF2": 660, "PBEsol": 652}, "harmonic_with_D_per_cm": 543, "normal_intensity_km_per_mol": {"r²SCAN+rVV10": 0.0, "rev-vdW-DF2": 0.0, "PBEsol": 0.0}, "bond_Å": {"r²SCAN+rVV10": 1.872, "rev-vdW-DF2": 1.883, "PBEsol": 1.877}, "force_constant_eV_per_Å2": 14.3}], "strongest_left_out_for_their_coupling": ["bend of NH on two Si", "symmetric Si–N stretch of NH on two Si", "antisymmetric Si–N stretch of NH on two Si", "wag of NH₂ on Si", "torsion of NH₂ on Si", "skeletal bend at NH on two Si"]}, "difference_spectrum": {"about": "r²SCAN+rVV10's harmonic spectrum of the moving groups alone, after the step less before, for a field along the normal, with Gaussian lines 20 cm⁻¹ wide at half height. These are its largest peaks above 1030 cm⁻¹ that come from the bands given, each as the km/mol of one line of the same height. A band that only shifts makes a loss beside a gain, though one of the two can be too low or too weak to be listed. Gases aren't included. Nor are any groups that were held, whose intensities can change by as much or more, as an adsorbate screens or turns them.", "peaks": [{"per_cm": 3463, "mostly": "symmetric N–H stretch of weakly hydrogen-bonded NH₂ on Si"}, {"per_cm": 3395, "mostly": "N–H stretch of weakly hydrogen-bonded NH on two Si"}, {"per_cm": 3347, "mostly": "N–H stretch of hydrogen-bonded NH on two Si"}, {"per_cm": 3320, "mostly": "N–H stretch of hydrogen-bonded NH on two Si"}, {"per_cm": 3089, "gain": 17, "mostly": "antisymmetric C–H stretch of CH₃ on Si"}, {"per_cm": 2999, "gain": 8.5, "mostly": "symmetric C–H stretch of CH₃ on Si"}, {"per_cm": 2924, "mostly": "C–H stretch of CH₃ on N"}, {"per_cm": 1530, "mostly": "scissor of NH₂ on Si"}, {"per_cm": 1505, "mostly": "antisymmetric deformation of CH₃ on N"}, {"per_cm": 1293, "mostly": "rock of CH₃ on N"}, {"per_cm": 1258, "mostly": "bend of NH on two Si"}, {"per_cm": 1213, "mostly": "bend of NH on two Si"}], "held_groups": "By PBEsol's forces in fields of ±0.1 V/Å, and with each bond as a local mode, the held bonds' stretches' summed normal intensity goes from 222 to 193 km/mol for 22 N–H."}, "run_times": ["r²SCAN+rVV10 relaxation in VASP, after a rough warm-up in PBEsol, 2 runs (159 to 176 atoms): 837 to 1,182 s each on 32 vCPUs (AMD EPYC).", "r²SCAN+rVV10 force constants and dipole derivatives by finite differences in VASP, after a rough warm-up in PBEsol, 13 runs (159 to 176 atoms): 1,017 to 7,241 s each on 32 vCPUs (AMD EPYC, Intel Xeon).", "rev-vdW-DF2 relaxation in VASP, after a rough warm-up in PBEsol, 2 runs (159 to 176 atoms): 1,133 to 2,088 s each on 16 vCPUs (AMD EPYC, Intel Xeon).", "rev-vdW-DF2 force constants and dipole derivatives by finite differences in VASP, after a rough warm-up in PBEsol, 9 runs (159 to 176 atoms): 1,343 to 11,132 s each on 16 vCPUs (AMD EPYC, Intel Xeon).", "PBEsol relaxation in VASP, after a rough warm-up in PBEsol, 2 runs (159 to 176 atoms): 748 to 1,202 s each on 16 vCPUs (AMD EPYC).", "PBEsol force constants and dipole derivatives by finite differences in VASP, after a rough warm-up in PBEsol, 9 runs (159 to 176 atoms): 555 to 5,483 s each on 16 vCPUs (AMD EPYC, Intel Xeon).", "PBEsol Born charges by perturbation theory in VASP, after a rough warm-up in PBEsol, 2 runs (159 to 176 atoms): 4,001 to 5,672 s each on 16 vCPUs (AMD EPYC).", "PBEsol forces in two fields along the normal in VASP, after a rough warm-up in PBEsol, 2 runs (159 to 176 atoms): 367 to 562 s each on 16 vCPUs (AMD EPYC, Intel Xeon)."]}